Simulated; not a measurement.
{"title": "Selective deposition: binding and first reactions of EtI [iodoethane] on amorphous SiO₂ with 4.1 OH per nm²", "notation": "A star marks what is bound to the surface.", "series": [{"series": "Selective deposition: EtI [iodoethane] on each surface", "what_changes": "the surface"}, {"series": "Selective deposition: each inhibitor on amorphous SiO₂ with 4.1 OH per nm²", "what_changes": "the inhibitor"}], "method": {"slab": "The slab was cut from a glass that the learned potential PET-MAD-S 1.6 quenched from the melt, and that r²SCAN+rVV10 relaxed to zero stress. Its lower part is held, and the cut bonds there are capped with H or OH. That potential chose which silanols to condense, and annealed the top, and r²SCAN+rVV10 then chose among several forms. For this record DFT relaxed all but the 34 held atoms of the slab's 101 (Si₂₉H₁₂O₆₀), in a periodic cell of 12.05 by 12.04 Å at 91° (1.45 nm²) that is 30 Å high.", "dft": "Plane-wave PAW DFT, with a cutoff of 540 eV (around which the plane waves fade out), the Γ point alone, Gaussian smearing of 0.01 eV and a dipole correction. Each gas is one molecule in a box, at the same cutoff. Structures were converged on r²SCAN+rVV10's own forces, to 0.03 eV/Å unless a doubt says otherwise, by our optimiser, in which a learned potential only chooses the next point. Each energy is then a single point with a search for lower electronic states, magnetic ones included. The values in HSE06-D3(BJ), optB88-vdW, rev-vdW-DF2 and ωB97M-V are such single points on r²SCAN+rVV10's structures, and not those methods' own minima or saddles. ωB97M-V was run only where r²SCAN+rVV10 gives the slab a gap of over 1.2 eV in all the states concerned.", "search_for_poses": "Poses of the whole molecule were proposed by the learned potential PET-MAD-S 1.6.0 and another learned potential, from 240 starts and by brief heating. DFT relaxed 6 of the lowest. The bound state is the lowest that stayed whole, of those and of the reactions' own starts, and a lower one may exist.", "search_for_reactions": "The sorts of reaction were chosen by rule, from the molecule's groups and the face's sites. Each was searched with the potential PET-MAD (PET-MAD-S 1.6, learned from r²SCAN without spin), with D3(BJ) added, from many docked starts at a few sites of each kind and from the lowest poses, by climbing from half-made bonds and by driving them. A second search with a learned potential proposed further paths. DFT followed the likeliest paths of the likeliest sorts, going by their tops and by how firmly their products are held. A product is its own path's, and a lower one may lie at another site. A saddle has a negative curvature in DFT, and was followed down on both sides. No barrier was searched for between the gas, the bound state and a path's own start. A lower path, or another reaction altogether, may exist.", "warnings": "The optimiser's points go through the program's interface for dynamics, which can warn of a trajectory's energy whenever the search jumps to an unrelated structure. A real change of electronic state at a given structure shows against its single point, and is then listed as a doubt.", "states": "All of these are r²SCAN+rVV10's, unless a key names another method. An atom's number is its place in the cell, and a bonded neighbour is any atom within about 1.3 times the sum of the covalent radii, which at a saddle can be a mere contact. Energies count from the surface before the step, with any arriving gas far away. An imaginary wavenumber is from DFT's curvature along a direction that the optimiser's model gave, so its size is a lower limit. A slab's gap and edges are those of the whole thin slab at its k-points, surface states and underside included, so they aren't the material's own. Where a molecule has no bound empty level, its LUMO is a state of its box. The dipole is the whole cell's, and is positive where its positive end is on top. Lists of vibrations hold the other atoms still, and so can give a smaller imaginary one. Positions are those of the molecule and the atoms that hold it, with the vacuum along +z."}, "known_errors": ["This method's transition states missed our check against measurements: r²SCAN+rVV10 put 18 of 19, mostly of small molecules on silicon and metals, lower against the gas than experiments do, and was off by 0.38 eV on average (76% of their mean size, or 3.7 decades in a rate at 250 °C), and rev-vdW-DF2 by 0.30 eV (59%). A second check judged r²SCAN+rVV10's mean errors by pass marks that we fixed beforehand. Its measurements are mostly of small molecules, and its desorptions mostly of weakly bound ones, near 200 K. The 55 free-energy barriers to desorption from metals were 22% off, mostly too high, which passes, but is no better than guessing one value for all (rev-vdW-DF2 was 30% off, mostly too low, and misses). Without Au and Ag r²SCAN+rVV10's error is 32%, which would miss. The 31 on bare oxides and graphite were 18% off, which passes (rev-vdW-DF2 was 29% off, and misses). The 20 prefactors of desorption were 1.5 decades off, mostly too high, which only just passes, but is no better than guessing one value for all. The 16 free-energy barriers to a first reaction on metals were 26% off, mostly too low, which misses (rev-vdW-DF2 was 26% off, mostly too low, and misses). The 14 free-energy barriers to a layer's decomposition on metals were 51% off, mostly too high, which misses, and is no better than guessing one value for all (rev-vdW-DF2 was 50% off, and misses). The worst was four times too high, in a perfect layer that left its fragments no free site, and 3 more layers gave no value. The 10 chances that a precursor reacts at a collision were 4.2 decades off, too high in 8, which misses, and is no better than guessing one value for all (rev-vdW-DF2 was 4.0 decades off, too high in 8, and misses). About half of those references are our estimates from the dose that saturates a face, whereas the calculation is for its best site. The 12 chances that H₂ or CH₄ reacts at a collision with a metal were 1.6 decades off, too high in 12, which passes (rev-vdW-DF2 was 1.0 decades off, too high in 10, and passes). The 43 full layers' densities were 27% off, which misses. On metals the outcome was right for 42 of 43 molecules that react on heating, and 18 of 27 that leave whole, which misses. Another 5 of its slowest cases hadn't ended. No rate was checked for a precursor of Mo, Ru or Hf, on a native oxide, or for any precursor on a layer.", "In r²SCAN+rVV10, 39 bound states moved by 0.02 eV on average (1% of the binding), and by 0.2 eV at most. The tops of 34 fastest reactions moved by 0.11 eV (11% of the barrier): four were lower by 0.1 to 0.5 eV, and three were higher, the worst by 0.8 and 1.2 eV. Once a slower reaction's top fell by 0.5 eV, which made it the fastest. Both searches share their potentials and their rules for sites, so they can miss the same path.", "Outside the rates, energies are electronic ones, extrapolated to no smearing, with no zero-point, thermal or entropy terms and no spin–orbit coupling. They hold for this slab and coverage, and the slab's size wasn't varied for this case.", "The face is one ideal slab, without steps, defects or impurities other than any that its description names, and it carries one such molecule in each cell.", "These are calculated steps on ideal slabs, and no forecast of whether or where a film grows, even where the methods agree. A rule that we built on such steps called 22 of 50 published cases of selective deposition rightly (44%), where always saying “no selectivity” gets 25.", "The SiO₂ slab isn't in its lowest form. The values here count from the slab as it was prepared, unless they say otherwise."], "doubts": ["This is one patch of 1.5 nm² of one glass, whose sites differ from each other and from other patches'. It has strained small rings, and hollows about 5 Å deep."], "binding": {"value": {"quantity": "adsorption energy, which is negative where it binds. With its sign turned it's the barrier to desorption, if none lies in the way of adsorption", "eV": {"r²SCAN+rVV10": -0.75, "HSE06-D3(BJ)": -0.88, "optB88-vdW": -0.93, "rev-vdW-DF2": -0.73, "ωB97M-V": -0.76}, "agreement": "The slab's 5 methods with dispersion agree on the sign, and span 0.20 eV, or 27% of r²SCAN+rVV10's value."}, "relaxed_poses_above_the_lowest_in_r²SCAN+rVV10_eV": "0.00, 0.00, 0.03, 0.04, 0.07, 0.15. These are the relaxations' own energies, before any search for a lower magnetic state.", "held_by": "1 hydrogen bond between its I and the face's H", "shortest_distances_Å": {"its I to the face's H": 2.71}, "states": {"the surface alone": {"bonded_neighbours_Å": {"H93": "O92 0.96", "H101": "O100 0.96"}, "bader_charges_e": {"H93": 0.61, "H101": 0.62}, "gap_eV": {"r²SCAN+rVV10": 6.22, "HSE06-D3(BJ)": 7.34}, "band_edges_from_the_vacuum_eV": {"r²SCAN+rVV10": {"highest_filled": -8.15, "lowest_empty": -1.93}, "HSE06-D3(BJ)": {"highest_filled": -9.09, "lowest_empty": -1.75}}, "dipole_e_Å": -0.49}, "the free molecule": {"bonded_neighbours_Å": {"I104": "C103 2.17"}, "bader_charges_e": {"I104": -0.05}, "homo_lumo_gap_eV": {"r²SCAN+rVV10": 4.81, "HSE06-D3(BJ)": 5.56}}, "the bound molecule": {"bonded_neighbours_Å": {"H93": "O92 0.96", "H101": "O100 0.97", "I104": "C103 2.19"}, "bader_charges_e": {"H93": 0.61, "H101": 0.61, "I104": -0.08, "sum over the atoms from the gas": 0.07}, "gap_eV": {"r²SCAN+rVV10": 4.85, "HSE06-D3(BJ)": 5.7}, "dipole_e_Å": -0.78}}, "vibrations": {"method": "r²SCAN+rVV10, harmonic, with imaginary wavenumbers written as negative", "moving_atoms": "C2H5I", "zero_point_energy_less_the_reactants_eV": 0.02, "wavenumbers_per_cm": [3183, 3124, 3108, 3088, 3010, 1487, 1469, 1462, 1393, 1253, 1227, 1070, 1000, 960, 745, 477, 270, 252, 110, 81, 60, 42, 29, 24]}, "positions_Å": "O92 11.16 0.90 15.85; H93 12.08 1.17 15.80; O100 11.13 5.30 15.81; H101 11.92 4.74 15.91; C102 16.47 4.67 15.04; C103 15.85 3.30 14.94; I104 14.06 3.12 16.19; H105 17.35 4.68 14.37; H106 16.82 4.89 16.04; H107 15.79 5.45 14.71; H108 16.49 2.51 15.33; H109 15.49 3.05 13.95"}, "reactions": [{"sort": "exchange of its I with the face's O–H", "equation": "O–H* + EtI → O–C₂H₅* + HI", "reacting_bonds": {"where_the_path's_search_began": "at an OH bonded to one Si, with that group's own hydrogen", "bonds_to_form": ["H93–I104", "C103–O92"], "bonds_to_break": ["O92–H93", "C103–I104"]}, "outcome": "One saddle was found on the path.", "values": [{"quantity": "barrier, from the bound molecule to the highest saddle", "eV": {"r²SCAN+rVV10": 2.0, "HSE06-D3(BJ)": 2.22, "optB88-vdW": 1.98, "rev-vdW-DF2": 1.96}, "agreement": "The slab's 4 methods with dispersion span 0.26 eV, or 13% of r²SCAN+rVV10's value."}, {"quantity": "energy of the highest saddle, from the reactants apart", "eV": {"r²SCAN+rVV10": 1.26, "HSE06-D3(BJ)": 1.34, "optB88-vdW": 1.05, "rev-vdW-DF2": 1.24}, "agreement": "The slab's 4 methods with dispersion agree on the sign, and span 0.29 eV, or 23% of r²SCAN+rVV10's value."}, {"quantity": "reaction energy with all the products on the surface, from the reactants apart", "eV": {"r²SCAN+rVV10": -0.17, "HSE06-D3(BJ)": -0.27, "optB88-vdW": -0.31, "rev-vdW-DF2": -0.18}, "agreement": "The slab's 4 methods with dispersion agree on the sign, and span 0.14 eV, or 82% of r²SCAN+rVV10's value."}, {"quantity": "reaction energy with the by-product in the gas, from the reactants apart", "eV": {"r²SCAN+rVV10": 0.35, "HSE06-D3(BJ)": 0.33, "optB88-vdW": 0.27, "rev-vdW-DF2": 0.32}, "agreement": "The slab's 4 methods with dispersion agree on the sign, and span 0.08 eV, or 23% of r²SCAN+rVV10's value."}, {"quantity": "desorption energy of the by-product, which includes the surface's relaxation afterwards, with no barrier searched for", "eV": {"r²SCAN+rVV10": 0.52, "HSE06-D3(BJ)": 0.61, "optB88-vdW": 0.58, "rev-vdW-DF2": 0.5}, "agreement": "The slab's 4 methods with dispersion agree on the sign, and span 0.11 eV, or 21% of r²SCAN+rVV10's value."}], "states": [{"state": "the path's start", "is": "a minimum", "energy_eV": -0.63, "lengths_Å": {"H93–I104": 4.48, "C103–O92": 3.53, "O92–H93": 0.96, "C103–I104": 2.18}, "bonded_neighbours_Å": {"O92": "H93 0.96, Si71 1.62", "H93": "O92 0.96", "C103": "H109 1.09, H108 1.09, C102 1.50, I104 2.18", "I104": "C103 2.18"}, "bader_charges_e": {"O92": -1.44, "H93": 0.61, "C103": -0.1, "I104": -0.05, "sum over the atoms from the gas": 0.06}, "gap_eV": {"r²SCAN+rVV10": 4.81, "HSE06-D3(BJ)": 5.6}, "dipole_e_Å": -0.52}, {"state": "the saddle", "is": "a saddle", "energy_eV": 1.26, "lengths_Å": {"H93–I104": 2.37, "C103–O92": 2.37, "O92–H93": 0.99, "C103–I104": 3.26}, "angles_deg": {"O92–H93–I104": 152, "C103–I104–H93": 50, "H93–O92–C103": 88, "I104–C103–O92": 69}, "imaginary_wavenumber_per_cm": 308, "bonded_neighbours_Å": {"O92": "H93 0.99, Si71 1.63", "H93": "O92 0.99", "C103": "H108 1.08, H109 1.08, C102 1.44", "I104": "none"}, "bader_charges_e": {"O92": -1.42, "H93": 0.6, "C103": 0.06, "I104": -0.56}, "gap_eV": {"r²SCAN+rVV10": 1.17, "HSE06-D3(BJ)": 1.83}, "dipole_e_Å": -0.48}, {"state": "the path's end", "is": "a minimum", "energy_eV": -0.17, "lengths_Å": {"H93–I104": 1.68, "C103–O92": 1.45, "O92–H93": 1.63, "C103–I104": 4.02}, "bonded_neighbours_Å": {"O92": "C103 1.45, Si71 1.63", "H93": "I104 1.68", "C103": "H109 1.09, H108 1.09, O92 1.45, C102 1.51", "I104": "H93 1.68"}, "bader_charges_e": {"O92": -1.39, "H93": 0.15, "C103": 0.5, "I104": -0.15}, "gap_eV": {"r²SCAN+rVV10": 5.13, "HSE06-D3(BJ)": 5.81}, "dipole_e_Å": -0.46}, {"state": "the surface after the step", "is": "a minimum", "lengths_Å": {"C103–O92": 1.44}, "bonded_neighbours_Å": {"O92": "C103 1.44, Si71 1.61", "C103": "H109 1.09, H108 1.10, O92 1.44, C102 1.51"}, "bader_charges_e": {"O92": -1.42, "C103": 0.54}, "gap_eV": {"r²SCAN+rVV10": 5.77, "HSE06-D3(BJ)": 6.83}, "band_edges_from_the_vacuum_eV": {"r²SCAN+rVV10": {"highest_filled": -7.59, "lowest_empty": -1.82}, "HSE06-D3(BJ)": {"highest_filled": -8.46, "lowest_empty": -1.62}}, "dipole_e_Å": -0.41}, {"state": "the leaving gas", "is": "a molecule of HI", "lengths_Å": {"H93–I104": 1.61}, "bonded_neighbours_Å": {"H93": "I104 1.61", "I104": "H93 1.61"}, "bader_charges_e": {"H93": -0.06, "I104": 0.06}, "homo_lumo_gap_eV": {"r²SCAN+rVV10": 5.62, "HSE06-D3(BJ)": 6.2}}], "vibrations_at_its_top": {"method": "r²SCAN+rVV10, harmonic, with imaginary wavenumbers written as negative", "moving_atoms": "C2H6IO", "zero_point_energy_less_the_reactants_eV": -0.06, "wavenumbers_per_cm": [3291, 3237, 3169, 3162, 3089, 2898, 1508, 1461, 1387, 1327, 1218, 1157, 1047, 972, 817, 780, 712, 604, 569, 311, 260, 220, 159, 128, 69, 61, 53, 47, 26, -305]}, "positions_Å": {"the saddle": "Si71 10.29 0.68 14.46; O92 11.19 0.83 15.82; H93 11.64 1.69 15.98; C102 13.34 -0.43 17.54; C103 13.30 -0.21 16.11; I104 13.59 3.04 16.09; H105 13.96 -1.35 17.61; H106 12.38 -0.69 17.96; H107 13.85 0.35 18.09; H108 12.66 -0.82 15.50; H109 14.07 0.37 15.62", "the surface after the step": "Si71 10.31 0.69 14.47; O92 11.26 0.91 15.75; C102 10.30 0.75 17.98; C103 11.18 0.10 16.94; H105 10.28 0.14 18.89; H106 9.28 0.87 17.62; H107 10.69 1.73 18.25; H108 10.81 -0.90 16.68; H109 12.20 -0.02 17.30"}}], "rates": {"about": "Rates are by transition-state theory, from each named method's energies on r²SCAN+rVV10's structures, with a value for each temperature. The spread is the range of the methods' logarithms. rev-vdW-DF2 and optB88-vdW are close kin, so their agreement shows little. Gases are ideal, with their translation, rigid rotation, symmetry number and spin. Calculated vibrations are r²SCAN+rVV10's harmonic ones, of the whole molecule and of the surface's light atoms that it engages. A small imaginary one counts as real, and any under 50 cm⁻¹ is raised to that. Every site is taken to cover 0.2 nm², to match the calculated one, to ignore its neighbours and to trap each molecule that strikes it while it's empty. Desorption follows from that by detailed balance. “At once” marks a constant over kT/h, about 10¹³ s⁻¹, where this theory fails and no spread is given. A reaction's rate is how fast an unreacted site is converted for good, if that were its only reaction. A product can fall back until its by-product leaves, or until a further step uses it up, which is assumed to take a second. Only the time that a site spends unreacted is counted, so a rate can exceed that step's. The rate includes the wait for a molecule, so it can't exceed the collisions, and methods that all reach that limit may still differ on the barrier. Tunnelling, other conformers and a weakly bound molecule's free gliding are left out, so the spread isn't the whole error. These are single steps on an ideal face, and not rates of growth.", "celsius": [150, 250, 350, 450], "gas_pressure_Pa": 10, "log10_collisions_with_a_site_per_second": [4.3, 4.3, 4.2, 4.2], "the_whole_molecule": {"vibrations": "calculated", "entropy_of_adsorption_J_per_mol_K_at_250_C_and_1_bar": -157, "desorption": {"log10_prefactor_per_second_at_250_C": 16.2, "arrhenius_activation_energy_eV_at_250_C": {"r²SCAN+rVV10": 0.64, "rev-vdW-DF2": 0.61, "optB88-vdW": 0.82, "HSE06-D3(BJ)": 0.77, "ωB97M-V": 0.64}, "log10_rate_constant_per_second": {"r²SCAN+rVV10": [8.6, 10.1, 11.1, 11.7], "rev-vdW-DF2": [8.9, 10.3, 11.3, 11.9], "optB88-vdW": [6.5, 8.4, 9.6, 10.5], "HSE06-D3(BJ)": [7.0, 8.8, 10.0, 10.8], "ωB97M-V": [8.5, 10.0, 11.0, 11.7], "spread": [2.4, 1.9, 1.7, 1.4]}}, "log10_share_of_sites_taken_if_it_did_not_react": {"r²SCAN+rVV10": [-4.3, -5.8, -6.8, -7.5], "rev-vdW-DF2": [-4.6, -6.1, -7.0, -7.7], "optB88-vdW": [-2.2, -4.1, -5.4, -6.3], "HSE06-D3(BJ)": [-2.7, -4.5, -5.7, -6.6], "ωB97M-V": [-4.2, -5.8, -6.8, -7.5], "spread": [2.4, 2.0, 1.6, 1.4]}}, "reactions": [{"equation": "O–H* + EtI → O–C₂H₅* + HI", "vibrations": "calculated", "over_its_transition_state_from_the_bound_molecule": {"log10_prefactor_per_second_at_250_C": 12.9, "arrhenius_activation_energy_eV_at_250_C": {"r²SCAN+rVV10": 1.94, "rev-vdW-DF2": 1.9, "optB88-vdW": 1.92, "HSE06-D3(BJ)": 2.16}, "log10_rate_constant_per_second": {"r²SCAN+rVV10": [-10.3, -5.8, -2.8, -0.6], "rev-vdW-DF2": [-9.8, -5.4, -2.5, -0.4], "optB88-vdW": [-10.0, -5.6, -2.6, -0.5], "HSE06-D3(BJ)": [-12.8, -7.9, -4.6, -2.2], "spread": [3.0, 2.5, 2.1, 1.8]}}, "log10_reverse_rate_constant_per_second": {"r²SCAN+rVV10": [-4.1, -0.8, 1.5, 3.1], "rev-vdW-DF2": [-4.0, -0.7, 1.5, 3.2], "optB88-vdW": [-3.3, -0.2, 2.0, 3.6], "HSE06-D3(BJ)": [-6.3, -2.5, 0.0, 1.9], "spread": [3.0, 2.3, 2.0, 1.7]}, "desorption_of_its_by_product": {"log10_prefactor_per_second_at_250_C": 15.4, "arrhenius_activation_energy_eV_at_250_C": {"r²SCAN+rVV10": 0.45, "rev-vdW-DF2": 0.43, "optB88-vdW": 0.51, "HSE06-D3(BJ)": 0.53}, "log10_rate_constant_per_second": {"r²SCAN+rVV10": [10.0, 11.0, 11.7, 12.2], "rev-vdW-DF2": [10.3, 11.2, 11.9, 12.3], "optB88-vdW": [9.3, 10.5, 11.3, 11.8], "HSE06-D3(BJ)": [9.0, 10.2, 11.0, 11.6], "spread": [1.3, 1.0, 0.9, 0.7]}}, "log10_chance_that_a_colliding_molecule_reacts_before_it_leaves": {"r²SCAN+rVV10": [-18.9, -15.9, -13.9, -12.4], "rev-vdW-DF2": [-18.7, -15.8, -13.7, -12.3], "optB88-vdW": [-16.5, -14.0, -12.3, -11.0], "HSE06-D3(BJ)": [-19.8, -16.7, -14.5, -13.0], "spread": [3.3, 2.7, 2.2, 2.0]}, "log10_rate_per_site_per_second": {"r²SCAN+rVV10": [-14.6, -11.7, -9.7, -8.2], "rev-vdW-DF2": [-14.3, -11.5, -9.5, -8.1], "optB88-vdW": [-12.2, -9.7, -8.0, -6.8], "HSE06-D3(BJ)": [-15.5, -12.4, -10.3, -8.8], "spread": [3.3, 2.7, 2.3, 2.0]}}]}, "run_times": ["placing of the adsorbate's starts, by geometry alone: 3 s on 4 vCPUs (Intel Xeon).", "relaxations with a learned potential, and not DFT, 2 runs (109 atoms): 3 to 35 s each on one shared H100.", "anneals by molecular dynamics, and relaxations with a learned potential, and not DFT, 2 runs (107 to 109 atoms): 31 to 61 s each on one shared H100.", "search for poses with the learned potential PET-MAD-S 1.6.0 and D3 (109 atoms): 1,781 s on 16 vCPUs (AMD EPYC).", "r²SCAN+rVV10 relaxation, with the learned potential PET-MAD choosing the steps, 11 runs (101 to 109 atoms): 36 to 243 s each on 16 vCPUs (AMD EPYC, Intel Xeon).", "r²SCAN+rVV10 single point, with a search for lower electronic states, 9 runs (101 to 109 atoms): 43 to 190 s each on 16 vCPUs (AMD EPYC, Intel Xeon).", "r²SCAN+rVV10 relaxation of a molecule in the DFT code, with the learned potential PET-MAD choosing the steps, 2 runs (2 to 8 atoms): 20 to 33 s each on 8 vCPUs (AMD EPYC, Intel Xeon).", "r²SCAN+rVV10 single point of a molecule in the DFT code, with a search for lower electronic states, 2 runs (2 to 8 atoms): 17 to 20 s each on 8 vCPUs (AMD EPYC).", "search for the step's paths with the learned potential PET-MAD and D3(BJ) (109 atoms): 2,293 s on 32 vCPUs (AMD EPYC).", "first guesses at the step's saddles with the learned potential PET-MAD and D3(BJ) (109 atoms): 478 s on 16 vCPUs (AMD EPYC).", "searches for saddles and their ends with a learned potential, and not DFT, 3 runs (109 atoms): 38 to 397 s each on one shared H100.", "turning groups about their bonds, with no energies: 2 s on 4 vCPUs (Intel Xeon).", "checks of the proposed structures with the learned potential PET-MAD and D3(BJ) (109 atoms): 261 s on 8 vCPUs (AMD EPYC).", "r²SCAN+rVV10 search for saddles and their ends in the DFT code, with the learned potential PET-MAD choosing the steps (109 atoms): 2,167 s on 32 vCPUs (Intel Xeon).", "rev-vdW-DF2 single point of a molecule in the DFT code, with a search for lower electronic states, 2 runs (2 to 8 atoms): 15 to 22 s each on 8 vCPUs (AMD EPYC, Intel Xeon).", "optB88-vdW single point of a molecule in the DFT code, with a search for lower electronic states, 2 runs (2 to 8 atoms): 22 to 24 s each on 8 vCPUs (Intel Xeon).", "HSE06-D3(BJ) single point of a molecule in the DFT code, with a search for lower electronic states, 2 runs (2 to 8 atoms): 24 to 30 s each on 8 vCPUs (Intel Xeon).", "rev-vdW-DF2 single point, with a search for lower electronic states, 2 runs (101 to 109 atoms): 30 to 128 s each on 16 vCPUs (AMD EPYC, Intel Xeon).", "optB88-vdW single point, with a search for lower electronic states, 2 runs (101 to 109 atoms): 28 to 71 s each on 16 vCPUs (AMD EPYC, Intel Xeon).", "HSE06-D3(BJ) single point, with a search for lower electronic states (101 atoms): 16 s on one H200.", "rev-vdW-DF2 single points on 4 structures in the DFT code, with a search for lower electronic states (109 atoms): 174 s on 16 vCPUs (AMD EPYC).", "optB88-vdW single points on 4 structures in the DFT code, with a search for lower electronic states (109 atoms): 544 s on 16 vCPUs (AMD EPYC).", "HSE06-D3(BJ) single points on 4 structures in the DFT code, with a search for lower electronic states (109 atoms): 684 s on 16 vCPUs (AMD EPYC).", "r²SCAN+rVV10 force constants by finite differences in the DFT code, 7 runs (101 to 109 atoms): 96 to 1,735 s each on 16 vCPUs (AMD EPYC, Intel Xeon).", "r²SCAN+rVV10 force constants by finite differences in the DFT code, 2 runs (2 to 8 atoms): 56 to 390 s each on 8 vCPUs (Intel Xeon).", "ωB97M-V single point, with a search for lower electronic states (101 atoms): 32 s on one H200.", "ωB97M-V single point of a molecule in the DFT code, with a search for lower electronic states (8 atoms): 49 s on 8 vCPUs (AMD EPYC).", "HSE06-D3(BJ) single point, with a search for lower electronic states (109 atoms): 233 s on 16 vCPUs (Intel Xeon).", "ωB97M-V single point, with a search for lower electronic states (109 atoms): 441 s on 16 vCPUs (AMD EPYC)."]}